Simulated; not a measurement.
{"formula": "Sr2NbN3", "space_group": "C2/c", "property": "point defect", "of": {"defect": "interstitial Nb"}, "method": {"name": "r²SCAN supercell at one k-point, searched from several starting structures in PBEsol, relaxed in VASP, given its energies by single points in our DFT code, corrected for its size, and set against HSE06's band edges", "program": "VASP 6.6.1 for the supercells' structures, with our DFT code for their energies, our DFT code for the band edges and the permittivity, and pydefect 0.10.1 for the correction", "known_error": "This sort of defect wasn't checked systematically, but donors' levels deeper than 0.1 eV were 0.4 eV from measured ones on average, and anion vacancies' 0.6 eV; formation energies were 0.5 eV off for Schottky and Frenkel pairs, nearly all in halides, and a like calculation of neutral oxygen vacancies was 0.8 eV off. All those tests but the oxygen vacancies' had VASP's energies for the supercells, and not our DFT code's. The cells weren't relaxed again in our DFT code, which would usually change the energies only slightly. A capture's relaxation and emission peak are more sensitive to that."}, "notes": ["Charges from +5 to −1 were calculated, in a supercell of 72 atoms whose images lie 10.6 Å apart. There, at one mean-value k-point, away from Γ, VASP relaxed 19 defect structures with PBEsol, and then, with r²SCAN, the best at each charge that the defect held. A relaxation stops, often at its first step in the second functional, once it is predicted to gain under 4 meV more in the first or 8 meV in the second, and that gain is counted. One that runs out of steps may have up to 50 meV left. The size correction (after Kumagai and Oba) uses a static permittivity of 13.2 to 16.3 by axis.", "The remaining notes are on the crystal's structure and ground state.", "The gap in r²SCAN is typically 20 to 30% too narrow, by our tests."], "caution": "The crystal's structure or ground state is in some doubt; see the notes after the results.", "structure": {"cell": {"a": 6.022, "b": 11.237, "c": 12.567, "beta": 92.53}, "sites": [["Sr", "8f", 0.2301, 0.1157, 0.4227], ["Sr", "8f", 0.2414, 0.2017, 0.8578], ["Nb", "8f", 0.2333, 0.4987, 0.3368], ["N", "4e", 0, 0.5874, 0.25], ["N", "4e", 0, 0.998, 0.25], ["N", "8f", 0.1669, 0.338, 0.3749], ["N", "8f", 0.2097, 0.0929, 0.0406]], "relaxed_in": "r²SCAN", "starting_structure": "a calculated one from the Materials Project"}, "values": {"host_band_gap_eV": 3.36, "stable_charges": [5, 3, 2, 1, 0, -1], "transition_levels": [{"charges": "+5/+3", "above_valence_band_eV": 1.34, "below_conduction_band_eV": 2.02}, {"charges": "+3/+2", "above_valence_band_eV": 1.6, "below_conduction_band_eV": 1.75}, {"charges": "+2/+1", "above_valence_band_eV": 2.0, "below_conduction_band_eV": 1.36}, {"charges": "+1/0", "above_valence_band_eV": 2.38, "below_conduction_band_eV": 0.98}, {"charges": "0/-1", "above_valence_band_eV": 2.7, "below_conduction_band_eV": 0.66}], "formation_energy_with_fermi_level_at_valence_band_top_eV": {"+5": -4.95, "+4": -3.37, "+3": -2.28, "+2": -0.68, "+1": 1.32, "0": 3.7, "-1": 6.4}, "formation_energy_with_fermi_level_in_mid_gap_eV": 2.68, "growth_for_these_energies": {"favours_the_defect": "most", "chemical_potentials_from_elements_at_0_K_eV": {"Nb": -0.34}, "in_equilibrium_with": ["elemental Sr", "solid Nb₂N from the Materials Project"]}, "opposite_growth": {"chemical_potentials_from_elements_at_0_K_eV": {"Nb": -3.18}, "in_equilibrium_with": ["N₂ gas at 1000 K and 1 bar", "solid Sr₅NbN₅ from the Materials Project"], "adds_to_formation_energy_eV": 2.84}, "unpaired_electrons": {"+5": 0, "+3": 0, "+2": 1, "+1": null, "0": 1, "-1": 0}, "capture_of_a_carrier": {"charge_before": 3, "captures": "electron", "zero_phonon_line_eV": 1.76, "relaxation_energy_eV": null, "mean_phonon_energy_meV": null, "huang_rhys_factor": null, "classical_barrier_to_nonradiative_capture_eV": null, "emission_peak_if_radiative_eV": null, "emission_width_at_300_K_eV": null}}, "ground_state": {"method": "r²SCAN", "program": "our DFT code", "energy_above_hull_meV_per_atom": 0, "magnetic_order": "none"}, "notes_on_the_results": {"notes": ["Aligned by the mean electrostatic potential, HSE06's valence-band top lies 0.47 eV below r²SCAN's, and its conduction-band bottom 0.20 eV above r²SCAN's, whose gap is 2.68 eV with the supercell's settings. Unless it is said below, a deep level stays put while those edges move, so its depth changes by that edge's shift.", "The formation energies and levels are from single points in our DFT code with r²SCAN, at the same k-point, on the structures that VASP relaxed: the perfect cell's and the defect's at charges of +5, +4, +3, +2, +1, 0 and −1. The elements' energies are our DFT code's too, as the chemical potentials are. The structures, the spins, the orbitals that decide which states count and the relaxation that follows a capture are VASP's. So are r²SCAN's own gap and band edges above, and the energy by which the perfect crystal traps a carrier, which therefore compares only roughly with the energies here.", "The level (+5/+3) takes more than one electron at once (negative U), and there the charge +4 lies 0.25 eV higher.", "At a charge of +3, it has 3 N at 1.93 to 1.97 Å, and one Sr atom has moved 1.4 Å away from it. At a charge of +2, with one unpaired electron and 62% of the atoms' spin on two Nb, it has 3 N at 1.94 to 2.12 Å, and 2 Sr atoms have moved 0.8 to 1.0 Å away from it. At a charge of +1, it has 3 N at 1.97 to 2.13 Å, and 2 Sr atoms have moved 0.9 to 1.0 Å away from it. At a charge of +5, it has 4 N at 1.93 to 2.00 Å, and one N atom has moved 1.0 Å towards it. At a charge of 0, with one unpaired electron and 70% of the atoms' spin on one Nb, it has 3 N at 2.02 to 2.28 Å, and 2 Sr atoms have moved 0.8 to 1.0 Å away from it.", "From its element at 0 K, whatever else that would form, it costs 0.34 eV less.", "At a charge of +3 the defect can capture an electron from the conduction-band bottom, which frees 1.76 eV. The energy that the atoms then give to phonons is uncertain, since before they move the captured carrier may lie partly in a band, so it isn't given, and nor is what follows from it. Any error in HSE06's gap passes into these energies. Transitions within Nb's own d or f shells weren't calculated. The electron is taken from its band's edge, though by this method it first traps itself in this crystal, by perhaps 0.20 eV, which would lower the zero-phonon line by as much.", "Where Nb has a partly filled d or f shell, its levels are less sure, since r²SCAN misplaces such a shell. The spin isn't settled, since with two unpaired electrons the charge of +1 lies only about 0.14 eV higher than with none. At a charge of +5 the correction for the cell's size is 3.4 eV. It takes the charge as a point, and hasn't been tested here at so high a charge, so what rests on that state is less sure than usual.", "N₂ is taken as no richer than at 1000 K and 1 bar, and all else is at 0 K. With the Fermi level less than 0.99 eV above the valence-band top its energy is below zero, so it would form until it had pushed the Fermi level back.", "The size correction reaches 3.4 eV, so the energy at a charge of +5 and +4 is less sure. Its structure at a charge of −1 isn't described here, and may differ by bonds that are broken or made. Each charge's spin was chosen at a k-point that splits degenerate levels, and in PBEsol unless another came close there, so a higher one may be the true one. Only its likeliest places were calculated, so a lower one may have been missed. Only the nearest neighbours are listed, so longer bonds may be left out. HSE06 often makes so wide a gap too narrow, by a few tenths of an eV or, in the widest, by over 2 eV, so levels may lie further from one edge or both than is given, and one just inside the true gap may be missed. The edges' error also passes into the formation energies of charged states, and of those with a shallow or localised carrier.", "The remaining notes are on the crystal's structure and ground state.", "Learned potentials relaxed some other structures of this formula and put them higher, and DFT didn't calculate them, so one may still be lower."]}, "run_times": {"this_property": ["Our DFT code, r²SCAN single point (24 atoms, 24 k-points): 12 s on 4 vCPUs (AMD EPYC).", "Our DFT code, HSE06 single point with band energies (24 atoms, 24 k-points, bands at 6 k-points): 3.8 min on 16 vCPUs (AMD EPYC).", "Our DFT code, r²SCAN single point with band energies (24 atoms, 50 k-points, bands at 4 k-points): 10 s on 16 vCPUs (AMD EPYC).", "Our DFT code, r²SCAN DFPT Γ-point phonons, permittivity and Born charges with their ground state (24 atoms, 40 k-points, further k-points of its own for the field's response): 2.0 min on 16 vCPUs (AMD EPYC).", "pydefect, finite-size charge corrections, 28 runs: 2 to 4 s each on 4 vCPUs, summing to 78 s.", "Our DFT code, r²SCAN single point, 8 runs (1 k-point): from 23 s (72 atoms) to 3.0 min (73 atoms, spin-polarised) on 4 vCPUs (Intel Xeon), summing to 11 min.", "Its runs, timed or not, include those on the perfect crystal, and any on an element, but not those behind its hull of competing phases."]}}